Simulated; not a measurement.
{"formula": "Ca3ZrSi2O9", "space_group": "P2_1/c", "property": "lattice thermal conductivity", "of": {"temperature_K": 300}, "method": {"name": "the phonons' Boltzmann equation with three-phonon, four-phonon and isotope scattering, and wave-like tunnelling between branches, on forces from r²SCAN", "program": "The DFT code, phono3py 4.13 and FourPhonon 1.3, with our own scripts for the force constants", "known_error": "Our test against measurement left out runs that failed such a check."}, "notes": ["An element's sites are numbered in the order in which the structure lists them.", "Wavevectors q are in the reciprocal axes of the conventional cell.", "The remaining notes are on the crystal's structure and ground state.", "The gap in r²SCAN is typically 20 to 30% too narrow, by our tests."], "caution": "Some of these results are doubtful; see the notes after them.", "structure": {"cell": {"a": 7.374, "b": 10.181, "c": 10.425, "beta": 91.09}, "sites": [["Ca", "4e", 0.1183, 0.1721, 0.0883], ["Ca", "4e", 0.3646, 0.0788, 0.3871], ["Ca", "4e", 0.3732, 0.6955, 0.4003], ["Zr", "4e", 0.1228, 0.5643, 0.1149], ["Si", "4e", 0.1674, 0.6234, 0.6833], ["Si", "4e", 0.4017, 0.1352, 0.809], ["O", "4e", 0.0856, 0.0047, 0.2532], ["O", "4e", 0.095, 0.111, 0.511], ["O", "4e", 0.1063, 0.7363, 0.2436], ["O", "4e", 0.1418, 0.6191, 0.5308], ["O", "4e", 0.3061, 0.5002, 0.2631], ["O", "4e", 0.3425, 0.6083, 0.0154], ["O", "4e", 0.3557, 0.235, 0.2246], ["O", "4e", 0.3792, 0.1679, 0.9585], ["O", "4e", 0.3834, 0.6063, 0.7265]], "relaxed_in": "r²SCAN", "starting_structure": "a measured one from the Crystallography Open Database"}, "values": {"conductivity_W_per_m_K": null}, "ground_state": {"method": "r²SCAN", "program": "dft", "energy_above_hull_meV_per_atom": 0, "magnetic_order": "none"}, "notes_on_the_results": {"notes": ["The conductivity isn't settled, since the mesh of phonons is too coarse for it.", "The solution itself came to 1.79 W/(m K), as a mean over directions. That and the figures below may be far off, and count as no values. The force constants were fitted to the forces in 70 randomly displaced supercells, with Born charges found by perturbation theory with r²SCAN.", "By direction, the solution came to 2.28 W/(m K) along a, 1.62 along b and 1.48 along c.", "The heat capacity is 2.28 MJ/(m³ K). In displacements as large as classical thermal motion's, the cubic forces are 14% of the harmonic ones. The strongest bonds set that figure, which says little of a loosely held atom. Over all the modes, most of which carry little heat, the phonons' widths are on average 3.9% of their frequencies. Four-phonon collisions make 14% of the scattering of those that carry the heat.", "Half of the heat is carried by phonons below 56 cm⁻¹, and nine tenths below 245, in a spectrum that reaches 1082 and whose widest gap runs from 668 to 849. Half is carried by free paths of over 17 nm, in modes that hold 0.27% of the heat capacity. Half is carried by phonons that are faster than 3.6 km/s, and half by those that live longer than 3.6 ps. These medians follow whichever modes still carry the heat, so more scattering can raise them.", "By frequency, in steps of 50 cm⁻¹ from zero, the shares of the heat are 45, 28, 8, 6, 3, 2, 1, 1 and 1%, with 5% above 450. By branch, counted from the lowest at each wavevector, the first 6 carry 22, 39, 8, 1, 1 and 2%, and the other 174 together 28%.", "These are the 8 modes with the largest shares of the heat on this mesh of 45 wavevectors, each with its number of equivalent wavevectors, its frequency, speed and lifetime, and their joint share: branch 2 at q = (1/5, 0, 0), ×2, 37 cm⁻¹, 4.0 km/s, 30 ps, 17.2%; branch 2 at q = (0, 1/3, 0), ×2, 45 cm⁻¹, 3.9 km/s, 12 ps, 8.6%; branch 1 at q = (0, 1/3, 0), ×2, 44 cm⁻¹, 3.7 km/s, 12 ps, 7.8%; branch 3 at q = (1/5, 0, 0), ×2, 67 cm⁻¹, 6.7 km/s, 3.8 ps, 5.9%; branch 1 at q = (0, 0, 1/3), ×2, 42 cm⁻¹, 3.7 km/s, 7.6 ps, 5.0%; branch 2 at q = (0, 1/3, 1/3), ×4, 60 cm⁻¹, 3.4 km/s, 3.3 ps, 2.9%; branch 2 at q = (1/5, 0, −1/3), ×2, 56 cm⁻¹, 3.6 km/s, 5.3 ps, 2.6%; branch 1 at q = (1/5, 0, 0), ×2, 36 cm⁻¹, 3.8 km/s, 4.8 ps, 2.5%. The modes nearest Γ also stand for the longer waves that the mesh misses, so their shares, and those of the lowest frequencies, depend on the mesh.", "It would be 13% higher without four-phonon scattering, the same with one isotope of each element, and the same by relaxation times. Tunnelling between modes gives 43% of it, or 0.77 W/(m K), which is left out of the shares of the heat above. Our own correction for the longest sound waves, which phono3py's mesh samples poorly, gives 14% of the conductivity. In grains of 100 nm, whose walls scatter every phonon, it is 1.55 W/(m K), or 87% as much. That includes 0.77 W/(m K) of tunnelling, which was calculated again with the walls' scattering added to the modes' widths. Of the heat in those grains, tunnelling aside, half is carried below 64 cm⁻¹ and nine tenths below 314, and the lowest three branches carry 60%. With tunnelling, the conductivity within such a grain is 1.87 W/(m K) along a, 1.39 along b and 1.39 along c. Tunnelling isn't calculated again for the mean values without four-phonon scattering and with one isotope of each element, but is held at 0.77 W/(m K).", "By the fitted force constants, the lowest optical mode at Γ is 85 cm⁻¹, with 40% of its kinetic energy on O, 35% on Ca (27% on Ca2) and 21% on Zr; and the lowest mode of the waves that double the cell, at q = (1/2, 0, 0), is 55 cm⁻¹, with 75% of its kinetic energy on O (15% on O5 and 15% on O4) and 22% on Ca (15% on Ca3). A mode can be low because its atoms are heavy, so these shares needn't show which atom is held most loosely.", "A separate calculation of its harmonic spectrum, by frozen waves, found no imaginary mode at its own wavevectors."]}, "run_times": {"this_property": ["Drawing of randomly displaced supercells: 8 s on 4 vCPUs (AMD EPYC).", "r²SCAN single point, 74 runs: from 15 s (180 atoms, 2 k-points) to 2.8 min (300 atoms, 4 k-points) on 16 vCPUs, summing to 53 min.", "r²SCAN DFPT permittivity and Born charges with their ground state (60 atoms, 12 k-points, further k-points of its own for the field's response): 42 s on 16 vCPUs (AMD EPYC).", "phono3py and FourPhonon, phonon Boltzmann transport with three-phonon scattering and randomly sampled four-phonon processes, after a fit of force constants to given forces (60 atoms, 45 three-phonon q-points): 23 min on 32 vCPUs (AMD EPYC).", "Together these used 27 vCPU-hours."]}}